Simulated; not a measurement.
{"formula": "Bi4FeS7", "space_group": "C2/m", "property": "surface energy and band edges", "of": {"face": "(0 0 1)", "terminations": ["S, with Bi at 0.73 Å beneath it as cut", "S, with Bi at 0.39 Å beneath it as cut"]}, "method": {"name": "r²SCAN on a slab, with HSE06 for the band edges that are marked so", "program": "dft", "known_error": "Magnets with a gap are untested, and on ten faces of other crystals ionisation energies were on average 0.8 eV too low in r²SCAN and 0.4 eV off in HSE06, and up to 1.7 and 1.1 too low."}, "notes": ["The slab was started in the crystal's magnetic order, and no other was tried at the face.", "The moments are sizes, for each element's outermost atoms, however deep those lie. Each is within a sphere whose radius is about 0.4 of its atom's shortest bond, so a change in that bond at the face changes the value by that alone.", "The cut breaks 3.9 Bi–S (2.97 Å) bonds per nm², for the two new faces together.", "The slab's two sides differ, so its energy and stress are their means, and any pair of numbers is in the order of the terminations.", "The slab's atoms weren't shaken in DFT, so any distortion that orders the orbitals at the face may have been missed. In our tests with a U on six faces whose ions have a choice of orbitals, shaking lowered two surface energies, by 12 and 23%.", "The slab is bare and stoichiometric. A learned potential (PET-OMat) chose its cut and starting positions, from which r²SCAN relaxed it, with its middle held. A reconstruction may have been missed.", "The remaining notes are on the crystal's structure and ground state.", "r²SCAN's large moments can open a gap in a chalcogenide or pnictide of Fe, Co or Ni that is really a metal, as FeSe is, though a real gap may also be over twice as wide.", "r²SCAN can choose the wrong magnetic order, or give one to a crystal that really has none."], "caution": "Some of these results are doubtful; see the notes after them.", "structure": {"cell": {"a": 12.75, "b": 3.985, "c": 11.936, "beta": 104.33}, "sites": [["Bi", "4i", 0.1202, 0, 0.4233], ["Bi", "4i", 0.3175, 0, 0.1563], ["Fe", "2a", 0, 0, 0], ["S", "2d", 0, 0.5, 0.5], ["S", "4i", 0.0306, 0, 0.8103], ["S", "4i", 0.2535, 0, 0.6395], ["S", "4i", 0.3534, 0, 0.9505]], "relaxed_in": "r²SCAN", "starting_structure": "a measured one from the Crystallography Open Database", "slab": {"atoms": 48, "thickness_A": 23.1, "surface_cell": {"a": 3.99, "b": 12.75, "gamma": 90.0}}}, "values": {"mean_surface_energy_J_per_m2": 0.19, "ionisation_energy_eV": [4.77, 4.39], "electron_affinity_eV": [4.14, 3.76], "ionisation_energy_hse06_eV": [5.86, 5.47], "electron_affinity_hse06_eV": [4.1, 3.71], "mean_tensile_surface_stress_averaged_over_directions_N_per_m": -0.2, "outer_atoms_move_out_from_slab_middle_A": [{"S": -0.02}, {"S": 0.04}], "moment_within_spheres_of_topmost_atoms_μB": [{"Fe": 3.38}, {"Fe": 3.38}], "their_moment_within_spheres_in_the_crystal_μB": [{"Fe": 3.38}, {"Fe": 3.38}]}, "ground_state": {"method": "r²SCAN", "program": "dft", "energy_above_hull_meV_per_atom": 31, "magnetic_order": "antiferromagnetic"}, "notes_on_the_results": {"notes": ["The values leave out spin–orbit coupling, which takes the crystal's gap from 0.63 to 0.00 eV, and can move both band edges. If it inverts the bands, the real face may have states that cross the gap."]}, "run_times": {"this_property": ["The learned potential PET-OMat, first guess at the structure, which DFT may not use (24 atoms): 7 s on 4 vCPUs (Intel Xeon).", "The learned potential PET-OMat, screening and relaxations of candidate slabs, 4 runs: from 8 s (at most 96 atoms) to 17 min (at most 96 atoms, 14 faces) on 16 vCPUs, summing to 22 min.", "r²SCAN single point, 10 runs (spin-polarised): from 26 s (24 atoms, 10 k-points, cell with vacuum) to 7.3 min (144 atoms, 6 k-points, cell with vacuum) on 16 vCPUs (AMD EPYC), summing to 26 min.", "r²SCAN single point, 4 runs (6 k-points, spin-polarised, cell with vacuum): from 5.8 min (144 atoms) to 47 min (216 atoms) on 32 vCPUs, summing to 86 min.", "r²SCAN relaxation in a fixed cell, 4 runs (spin-polarised, cell with vacuum): from 55 s (24 atoms, 12 k-points, 7 steps) to 5.3 min (144 atoms, 2 k-points, 7 steps) on 16 vCPUs (AMD EPYC), summing to 13 min.", "r²SCAN relaxation in a fixed cell, 4 runs (spin-polarised, cell with vacuum): from 7.9 min (144 atoms, 4 k-points, 9 steps) to 36 min (216 atoms, 2 k-points, 12 steps) on 32 vCPUs (AMD EPYC), summing to 64 min.", "r²SCAN single point with band energies, 4 runs (spin-polarised): from 16 s (24 atoms, 20 k-points, bands at 1 k-point) to 12 min (144 atoms, 6 k-points, bands at 14 k-points, cell with vacuum) on 16 vCPUs (AMD EPYC), summing to 17 min.", "r²SCAN single point with band energies, 2 runs (216 atoms, 6 k-points, bands at 10 k-points, spin-polarised, cell with vacuum): 25 to 42 min each on 32 vCPUs (Intel Xeon).", "HSE06 single point with band energies (24 atoms, 20 k-points, bands at 2 k-points, spin-polarised): 93 s on 32 vCPUs (AMD EPYC).", "HSE06 single point (24 atoms, 10 k-points, spin-polarised, cell with vacuum): 73 min on 16 vCPUs (AMD EPYC).", "HSE06 single point, with its SCF unconverged (96 atoms, 2 k-points, spin-polarised, cell with vacuum): 44 min on 32 vCPUs (Intel Xeon).", "HSE06 single point, out of memory (96 atoms, 2 k-points, spin-polarised, cell with vacuum): 13 s on 16 vCPUs (AMD EPYC).", "Together these used 180 vCPU-hours.", "These runs were for 4 cuts of its faces together."]}}